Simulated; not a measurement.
{"formula": "CaCo2GeSi", "space_group": "I4mm", "property": "surface energy and work function", "of": {"face": "(0 0 1)", "terminations": ["half a plane of Ca, with Si at 1.37 Å beneath it as cut", "half a plane of Ca, with Ge at 1.31 Å beneath it as cut"]}, "method": {"name": "r²SCAN on a slab", "program": "dft", "known_error": "In our r²SCAN tests, work functions were 0.2 eV too low on average and up to 0.7 (37 faces of 16 crystals), and five elements' mean surface energies within 21% of measurement; compounds' are untested."}, "notes": ["The slab has no spin, so any moment that Co would take up at the face is left out.", "The surface stress is rough: in our test on one face of a metal, it went from 0.8 to 1.9 N/m with the mesh and the thickness.", "The cut leaves half of one plane on each side, and a face that ends in a whole plane can have very different values.", "The cut breaks 26.3 Ca–Co (3.14 to 3.23 Å), 13.2 Ca–Ge (3.05 Å), 13.2 Ca–Si (3.08 Å) and 6.6 Ge–Si (2.68 Å) bonds per nm², for the two new faces together.", "The slab's two sides differ, so its energy and stress are their means, and any pair of numbers is in the order of the terminations.", "The slab is bare and stoichiometric. A learned potential (PET-OMat) chose its cut and starting positions, from which r²SCAN relaxed it, with its middle held. A reconstruction may have been missed, and no other thickness was tried.", "The remaining notes are on the crystal's structure and ground state.", "r²SCAN puts the magnetic metals Cr, Fe and Co too low in energy beside many of their compounds, so one that has been made can seem unstable, most of all where that element is among its competing phases."], "structure": {"cell": {"a": 3.898, "c": 10.088}, "sites": [["Ca", "2a", 0, 0, 0], ["Co", "4b", 0, 0.5, 0.2446], ["Ge", "2a", 0, 0, 0.3697], ["Si", "2a", 0, 0, 0.6356]], "relaxed_in": "r²SCAN", "starting_structure": "a calculated one from the Open Quantum Materials Database", "slab": {"atoms": 30, "thickness_A": 15.1, "surface_cell": {"a": 5.51, "b": 5.51, "gamma": 90.0}}}, "values": {"mean_surface_energy_J_per_m2": 1.32, "work_function_eV": [1.89, 2.06], "mean_tensile_surface_stress_averaged_over_directions_N_per_m": 0.7, "outer_atoms_move_out_from_slab_middle_A": [{"Ca": -0.23}, {"Ca": -0.25}]}, "ground_state": {"method": "r²SCAN", "program": "dft", "energy_above_hull_meV_per_atom": 19, "magnetic_order": "none"}, "notes_on_the_results": {"notes": ["Another cut of this face gives 1.27 J/m², as the mean of its two sides."]}, "run_times": {"this_property": ["The learned potential PET-OMat, first guess at the structure, which DFT may not use (5 atoms): 9 s on 4 vCPUs (Intel Xeon).", "The learned potential PET-OMat, screening and relaxations of candidate slabs, 3 runs (at most 112 atoms): from 44 s (1 face) to 3.0 min (12 faces) on 16 vCPUs, summing to 4.5 min.", "r²SCAN relaxation in a fixed cell, 5 runs (cell with vacuum): from 20 s (15 atoms, 100 k-points, 4 steps) to 2.6 min (40 atoms, 35 k-points, 5 steps) on 16 vCPUs (Intel Xeon), summing to 7.5 min.", "r²SCAN single point, 4 runs: from 73 s to 2.6 min (both of those: 5 atoms, 2,548 k-points) on 4 vCPUs (Intel Xeon), summing to 7.0 min.", "r²SCAN single point, 6 runs: from 33 s (20 atoms, 196 k-points, cell with vacuum) to 4.3 min (40 atoms, 70 k-points, cell with vacuum) on 16 vCPUs, summing to 10 min.", "Together these used 6.4 vCPU-hours.", "These runs were for 5 cuts of its faces together."]}}